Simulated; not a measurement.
{"formula": "BaGe2", "space_group": "Pnma", "property": "phonon spectrum", "method": {"name": "harmonic phonons by finite displacements in r²SCAN", "program": "The DFT code for the forces and phonopy 4.13 for the interpolation, with our own scripts for the force constants and sums", "known_error": "In our tests of r²SCAN on insulators without moments, the highest optical frequency at Γ, without any longitudinal shift, was typically 1.3% from the measured one (91 crystals) and the entropy at 298 K 1.2% (62), with nine in ten within about 6 and 4%, but one soft polar mode was 30% too low."}, "notes": ["The force constants are from frozen waves at 8 distinct wavevectors, on a superlattice that is at least 13 Å across.", "The LO–TO splitting is from Born charges and ε∞ found by perturbation theory with r²SCAN.", "The sums over the modes are given whether or not the crystal survives to each temperature, and leave out anharmonicity and thermal expansion.", "An instability between the calculated wavevectors could be missed, as could a weak one to a uniform strain.", "The Debye temperature is that of a Debye spectrum with the same mean frequency, and can lie far from the usual one, which rests on the sound waves.", "The dispersion's lines are in the reciprocal axes of the conventional cell, and run from Γ up to the wave that doubles the primitive cell. A point with * is interpolated, which is least sure for the lowest branches, and can make a real mode imaginary. At ζ = 0 the longitudinal modes have their shift for that direction.", "Wavevectors q are in the reciprocal axes of the conventional cell."], "values": {"has_imaginary_modes": false, "highest_frequency_cm-1": 289, "optical_frequencies_at_gamma_cm-1": [44, 47, 47, 50, 51, 54, 57, 57, 59, 60, 60, 63, 63, 64, 65, 66, 67, 68, 68, 69, 71, 71, 75, 76, 78, 79, 80, 80, 80, 81, 84, 85, 89, 90, 91, 92, 94, 96, 98, 99, 99, 101, 102, 104, 104, 158, 158, 160, 162, 167, 168, 169, 170, 201, 203, 203, 204, 208, 209, 209, 210, 217, 218, 218, 218, 285, 288, 288, 289], "frequencies_at_zone_boundary_cm-1": {"q = (0, 0, 1/2)": [26, 26, 28, 28, 46, 46, 54, 54, 57, 57, 58, 58, 58, 58, 62, 62, 63, 63, 65, 65, 68, 68, 68, 68, 71, 71, 76, 76, 78, 78, 80, 80, 82, 82, 91, 91, 94, 94, 94, 94, 95, 95, 98, 98, 102, 102, 115, 115, 158, 158, 161, 161, 167, 167, 169, 169, 202, 202, 204, 204, 208, 208, 210, 210, 218, 218, 218, 218, 287, 287, 288, 288], "q = (1/2, 0, 1/2)": [32, 32, 38, 38, 41, 41, 44, 44, 56, 56, 58, 58, 59, 59, 60, 60, 65, 65, 66, 66, 68, 68, 69, 69, 75, 75, 77, 77, 78, 78, 81, 81, 83, 83, 85, 85, 94, 94, 95, 95, 98, 98, 99, 99, 104, 104, 108, 108, 160, 160, 160, 160, 167, 167, 170, 170, 202, 202, 203, 203, 209, 209, 209, 209, 217, 217, 219, 219, 287, 287, 288, 288], "q = (1/2, 0, 0)": [34, 34, 35, 35, 41, 41, 47, 47, 48, 48, 56, 56, 61, 61, 63, 63, 64, 64, 66, 66, 68, 68, 68, 68, 74, 74, 79, 79, 79, 79, 82, 82, 84, 84, 88, 88, 92, 92, 94, 94, 97, 97, 99, 99, 102, 102, 112, 112, 160, 160, 160, 160, 167, 167, 170, 170, 202, 202, 203, 203, 208, 208, 209, 209, 217, 217, 219, 219, 287, 287, 288, 288], "q = (1/2, 1/2, 0)": [41, 41, 41, 41, 51, 51, 51, 51, 56, 56, 56, 56, 64, 64, 64, 64, 69, 69, 69, 69, 71, 71, 71, 71, 76, 76, 76, 76, 82, 82, 82, 82, 87, 87, 87, 87, 92, 92, 92, 92, 98, 98, 98, 98, 102, 102, 102, 102, 160, 160, 160, 160, 168, 168, 168, 168, 203, 203, 203, 203, 210, 210, 210, 210, 218, 218, 218, 218, 288, 288, 288, 288], "q = (1/2, 1/2, 1/2)": [42, 42, 42, 42, 49, 49, 49, 49, 53, 53, 53, 53, 64, 64, 64, 64, 69, 69, 69, 69, 73, 73, 73, 73, 75, 75, 75, 75, 83, 83, 83, 83, 87, 87, 87, 87, 93, 93, 93, 93, 95, 95, 95, 95, 104, 104, 104, 104, 160, 160, 160, 160, 168, 168, 168, 168, 203, 203, 203, 203, 210, 210, 210, 210, 218, 218, 218, 218, 288, 288, 288, 288], "q = (0, 1/2, 0)": [42, 42, 43, 43, 51, 51, 55, 55, 55, 55, 59, 59, 62, 62, 65, 65, 67, 67, 70, 70, 72, 72, 73, 73, 77, 77, 77, 77, 79, 79, 80, 80, 84, 84, 84, 84, 91, 91, 91, 91, 97, 97, 99, 99, 101, 101, 104, 104, 158, 158, 161, 161, 167, 167, 168, 168, 201, 201, 204, 204, 210, 210, 210, 210, 217, 217, 218, 218, 288, 288, 288, 288], "q = (0, 1/2, 1/2)": [43, 43, 46, 46, 49, 49, 52, 52, 54, 54, 60, 60, 61, 61, 64, 64, 68, 68, 70, 70, 71, 71, 74, 74, 75, 75, 76, 76, 78, 78, 80, 80, 85, 85, 86, 86, 89, 89, 91, 91, 96, 96, 100, 100, 100, 100, 110, 110, 158, 158, 162, 162, 167, 167, 168, 168, 201, 201, 204, 204, 210, 210, 210, 210, 218, 218, 218, 218, 288, 288, 288, 288]}, "dispersion_cm-1": {"(ζ, 0, 0)": {"ζ = 0": [0, 0, 0, 44, 47, 47, 50, 51, 53, 57, 57, 59, 60, 60, 63, 63, 64, 65, 66, 67, 68, 68, 69, 71, 73, 75, 77, 78, 79, 80, 80, 80, 83, 84, 85, 89, 91, 92, 92, 94, 96, 98, 99, 99, 102, 104, 104, 118, 158, 159, 160, 162, 167, 168, 169, 170, 201, 203, 203, 204, 208, 209, 209, 210, 217, 218, 218, 218, 285, 288, 288, 289], "ζ = 1/4*": [19, 19, 26, 43, 45, 45, 45, 48, 51, 56, 57, 57, 59, 63, 63, 63, 64, 64, 66, 66, 67, 69, 69, 72, 73, 77, 77, 78, 79, 79, 81, 83, 83, 84, 85, 88, 90, 91, 94, 94, 95, 99, 99, 100, 102, 103, 106, 116, 159, 159, 160, 161, 166, 168, 169, 170, 202, 203, 203, 204, 208, 209, 209, 210, 217, 217, 219, 219, 286, 288, 288, 288], "ζ = 1/2": [34, 34, 35, 35, 41, 41, 47, 47, 48, 48, 56, 56, 61, 61, 63, 63, 64, 64, 66, 66, 68, 68, 68, 68, 74, 74, 79, 79, 79, 79, 82, 82, 84, 84, 88, 88, 92, 92, 94, 94, 97, 97, 99, 99, 102, 102, 112, 112, 160, 160, 160, 160, 167, 167, 170, 170, 202, 202, 203, 203, 208, 208, 209, 209, 217, 217, 219, 219, 287, 287, 288, 288]}, "(0, ζ, 0)": {"ζ = 0": [0, 0, 0, 44, 47, 47, 50, 51, 53, 57, 57, 59, 60, 60, 63, 63, 64, 65, 66, 67, 68, 68, 69, 71, 71, 75, 76, 78, 79, 80, 80, 80, 81, 84, 87, 89, 90, 91, 92, 94, 98, 99, 99, 101, 102, 104, 104, 120, 158, 158, 160, 162, 167, 168, 169, 170, 201, 203, 203, 204, 208, 209, 209, 210, 217, 218, 218, 218, 285, 288, 288, 289], "ζ = 1/4*": [23, 25, 39, 47, 50, 50, 52, 54, 55, 56, 57, 58, 61, 62, 63, 64, 66, 66, 66, 68, 69, 71, 72, 72, 73, 74, 76, 76, 77, 80, 80, 82, 83, 84, 86, 87, 90, 92, 92, 94, 95, 96, 98, 99, 102, 103, 105, 115, 158, 158, 161, 162, 167, 168, 169, 169, 201, 202, 204, 204, 209, 209, 210, 210, 217, 218, 218, 218, 286, 288, 288, 288], "ζ = 1/2": [42, 42, 43, 43, 51, 51, 55, 55, 55, 55, 59, 59, 62, 62, 65, 65, 67, 67, 70, 70, 72, 72, 73, 73, 77, 77, 77, 77, 79, 79, 80, 80, 84, 84, 84, 84, 91, 91, 91, 91, 97, 97, 99, 99, 101, 101, 104, 104, 158, 158, 161, 161, 167, 167, 168, 168, 201, 201, 204, 204, 210, 210, 210, 210, 217, 217, 218, 218, 288, 288, 288, 288]}, "(0, 0, ζ)": {"ζ = 0": [0, 0, 0, 44, 47, 47, 50, 51, 53, 57, 57, 59, 60, 60, 63, 63, 64, 65, 66, 67, 68, 68, 69, 71, 71, 75, 76, 78, 79, 80, 80, 81, 81, 84, 85, 89, 90, 91, 94, 94, 96, 98, 99, 99, 101, 104, 104, 121, 158, 158, 160, 162, 167, 168, 169, 170, 203, 203, 203, 204, 208, 209, 209, 210, 217, 218, 218, 218, 285, 288, 288, 289], "ζ = 1/4*": [14, 15, 24, 37, 39, 52, 53, 54, 55, 57, 58, 58, 59, 61, 61, 63, 64, 65, 65, 67, 67, 68, 69, 69, 70, 72, 76, 77, 78, 79, 79, 81, 82, 83, 88, 91, 91, 92, 94, 94, 96, 96, 97, 99, 101, 103, 108, 119, 158, 158, 160, 161, 167, 168, 169, 170, 203, 203, 204, 204, 208, 209, 209, 210, 217, 218, 218, 218, 286, 287, 288, 288], "ζ = 1/2": [26, 26, 28, 28, 46, 46, 54, 54, 57, 57, 58, 58, 58, 58, 62, 62, 63, 63, 65, 65, 68, 68, 68, 68, 71, 71, 76, 76, 78, 78, 80, 80, 82, 82, 91, 91, 94, 94, 94, 94, 95, 95, 98, 98, 102, 102, 115, 115, 158, 158, 161, 161, 167, 167, 169, 169, 202, 202, 204, 204, 208, 208, 210, 210, 218, 218, 218, 218, 287, 287, 288, 288]}}, "density_of_states": {"bin_width_cm-1": 20, "percent_of_modes": [0, 3, 14, 24, 19, 6, 0, 3, 8, 0, 17, 0, 0, 0, 6]}, "mean_frequency_cm-1": 118, "mean_frequency_by_element_cm-1": {"Ba": 75, "Ge": 139}, "debye_temperature_of_the_mean_frequency_K": 226, "widest_gap_cm-1": 66, "branch_groups": [{"branches": 48, "range_cm-1": [0, 121], "kinetic_energy_percent": {"Ge": 51, "Ba": 49}}, {"branches": 8, "range_cm-1": [158, 170], "kinetic_energy_percent": {"Ge": 97}}, {"branches": 8, "range_cm-1": [201, 210], "kinetic_energy_percent": {"Ge": 99}}, {"branches": 4, "range_cm-1": [217, 219], "kinetic_energy_percent": {"Ge": 99}}, {"branches": 4, "range_cm-1": [285, 289], "kinetic_energy_percent": {"Ge": 100}}], "zero_point_energy_meV_per_atom": 21.9, "vibrational_free_energy_meV_per_atom": {"50 K": 20, "100 K": 13, "200 K": -15, "298 K": -55, "600 K": -221, "1000 K": -501}, "vibrational_entropy_J_per_K_mol_atoms": {"50 K": 8.1, "100 K": 19.3, "200 K": 34.2, "298 K": 43.6, "600 K": 60.7, "1000 K": 73.4}, "isochoric_heat_capacity_J_per_K_mol_atoms": {"50 K": 12.5, "100 K": 19.3, "200 K": 23.1, "298 K": 24.1, "600 K": 24.7, "1000 K": 24.9}, "isochoric_specific_heat_at_298_K_J_per_g_K": 0.256, "mean_on_site_force_constant_N_per_m": {"Ba": 51, "Ge": 107}, "rms_displacement_along_one_axis_at_298_K_Å": {"Ba": 0.118, "Ge": 0.123}, "rms_displacement_along_one_axis_at_0_K_Å": {"Ba": 0.043, "Ge": 0.049}, "rms_displacement_by_axis_at_298_K_Å": {"Ba": {"a": 0.122, "b": 0.115, "c": 0.116}, "Ge": {"a": 0.125, "b": 0.124, "c": 0.121}}}, "structure": {"cell": {"a": 9.181, "b": 6.844, "c": 11.704}, "sites": [["Ba", "4c", 0.0137, 0.25, 0.1918], ["Ba", "4c", 0.3457, 0.25, 0.9057], ["Ge", "4c", 0.1955, 0.25, 0.4608], ["Ge", "4c", 0.422, 0.25, 0.5908], ["Ge", "8d", 0.1933, 0.0647, 0.6482]], "relaxed_in": "r²SCAN", "starting_structure": "a calculated one from the Materials Project"}, "ground_state": {"method": "r²SCAN", "program": "dft", "energy_above_hull_meV_per_atom": 0, "magnetic_order": "none"}, "notes_on_the_results": {"notes": ["The optical frequencies at Γ are without the shift of the longitudinal modes, which takes none above the highest.", "The zone's boundary is listed only where a wave doubles the cell. The softest mode there has 51% of its kinetic energy on Ge and 49% on Ba, and moves the atoms mostly along b.", "The remaining notes are on the crystal's structure and ground state.", "At its size, the gap in r²SCAN is typically 20 to 40% too narrow, by our tests, and can be under half the real one."]}, "run_times": {"this_property": ["r²SCAN single point, 92 runs: from 28 s (24 atoms, 96 k-points) to 2.9 min (48 atoms, 48 k-points) on 16 vCPUs, summing to 2.5 h.", "r²SCAN DFPT permittivity and Born charges with their ground state (24 atoms, 36 k-points, further k-points of its own for the field's response): 3.8 min on 16 vCPUs (AMD EPYC).", "phonopy, phonon spectrum and thermal properties from given force constants (24 atoms): 4 s on 4 vCPUs (AMD EPYC).", "phonopy, phonon density of states from given force constants (24 atoms): 3 s on 4 vCPUs (AMD EPYC).", "phonopy, phonon dispersion from given force constants (24 atoms): 3 s on 4 vCPUs (AMD EPYC).", "Together these used 40 vCPU-hours."]}}